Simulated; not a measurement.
{"material": "amorphous SiO₂/largely crystalline HfO₂ with an oxide layer of 75% Ga and 25% Ge", "family": "dipole layers between amorphous silica and largely crystalline hafnia", "design": {"dopant": "Ge", "codopant": "Ga", "share": 75}, "added_cations_1e14_per_cm2": {"Ga": 5.44, "Ge": 1.81}, "method": "Learned potentials made this structure. NEP89 quenched the two films, and PET-MAD relaxed them, and then, with every mass set to 25 u, melted the middle of the stack at 5000 K, held it at 3200 K for 4.5 ps, cooled it to 1400 K in 9 ps and then to 100 K, and relaxed it. r²SCAN at 500 eV (PAW, Γ point, dipole correction) then relaxed it for up to 12 steps, towards 0.12 eV/Å. Atoms tagged 0 stayed where the potentials put them, and those tagged 2 moved as one body. The undoped stacks' and crystalline oxides' values were calculated beforehand in the DFT code, with the same PAW files. A threshold shift is the vacuum step of a blank, which is the same stack with a layer of HfO₂, less this stack's.", "check_against_measurements": "This method missed its check: for six elements, differences between mean shifts were 0.32 V off, where 0.25 was allowed and predicting no change gives 0.44. That supports a large change's direction, and not its size. The other quantities are unchecked. No measured shift was compared for Ga. No measured shift was compared for Ge.", "limits": "There is no silicon channel, gate metal or fixed charge, and the layer was put at the interface by hand. The potentials have no explicit long-range electrostatics. PET-MAD's energies favour large dipoles more than r²SCAN's do, so it probably exaggerates differences between layers. The slab's free faces can set its gap. The melt's height is fixed by an assumed volume for each oxide, which the added thickness mostly repeats.", "note": "This is one small glass. Its step scatters from glass to glass by 0.6 to 1.2 V, depending on the layer, so only the mean of many is a prediction. A state's shares are as the DFT code divides it among the atoms, and another division would give other shares.", "zero_of_the_shifts": "The blank only adds HfO₂ to HfO₂, which should shift nothing, yet its vacuum step lies 0.26 ± 0.05 V from that of the stack with no layer, for an unknown cause. So the zero of these shifts is unsure by about that much, and those from the blank were mostly more negative than the measured ones.", "threshold_shift_of_all_cells_V": {"mean": 0.175, "standard_error": 0.072, "cells": 128, "mean_from_the_stack_with_no_layer": 0.44}, "r2SCAN": {"vacuum_step_hafnia_less_silica_eV": -2.6, "slab_gap_eV": 2.666, "highest_filled_state_shares": {"O": 0.95, "Si": 0.03, "Hf": 0.0, "Ga": 0.02, "Ge": 0.0}, "lowest_empty_state_shares": {"O": 0.46, "Si": 0.0, "Hf": 0.53, "Ga": 0.0, "Ge": 0.0}, "threshold_shift_V": 0.739, "largest_force_left_eV_per_angstrom": 0.076, "dopants": {"Ga": {"effective_coordination_number": 4.05, "oxygen_bond_angstrom": 1.862, "share_of_its_oxygens_on_Si": 0.26, "share_of_its_oxygens_on_Hf": 0.63}, "Ge": {"effective_coordination_number": 4.45, "oxygen_bond_angstrom": 1.81, "share_of_its_oxygens_on_Si": 0.0, "share_of_its_oxygens_on_Hf": 1.0}}, "Si_O_Si_bridges": 43, "oxygens_on_one_Si": 10, "O_O_bonds": 0}, "structure_from_the_learned_potentials": {"cell_angstrom": [10.5, 10.5, 29.0], "elements": "O O O O Si O Si O O O O O Si O O Si Si Si O Si Si O O O Si O Si O O Si O O O Si O O O O O Si Si O O Si O O O O O Si Si O O O O O O Si Si O Si O O O Si Si O O Si O O Si O Hf Hf O O O O O O O O O O O O Hf O O Hf Hf O O O Hf Hf O O Hf O Hf Hf O Hf Hf Hf Hf O O Hf O Hf O O O O O O O O O O Hf O O O O Hf Hf Hf Hf O O O O Hf O Hf O O Hf O O O O Ga O O O Ge O O Ga Ge Ga O O Ga Ga O Ga O O O", "tags": "010011110010000101000110111100010010000011101100100010111111000110101101212112222211122112221222111211121121112222121111211121222112122222212111111111111111111111111", "positions_angstrom": [[7.958, 3.794, 7.813], [6.019, 8.458, 10.247], [5.118, 6.359, 5.512], [9.864, 5.05, 6.262], [2.917, 9.642, 9.704], [0.872, 3.433, 10.124], [0.888, 4.452, 11.412], [6.307, 3.14, 16.949], [9.252, 0.925, 7.964], [0.346, 1.408, 5.831], [6.765, 2.329, 11.985], [6.62, 9.999, 7.826], [1.799, 3.466, 8.775], [5.679, 4.941, 7.601], [5.818, 0.955, 5.654], [1.641, 7.445, 11.162], [1.825, 1.175, 6.508], [5.869, 8.649, 11.876], [1.164, 7.209, 6.719], [4.845, 2.131, 6.204], [5.746, 4.946, 5.969], [6.408, 3.834, 9.879], [7.08, 4.911, 12.333], [1.703, 10.051, 6.514], [3.409, 1.867, 10.563], [5.961, 10.257, 12.114], [8.625, 7.621, 12.363], [4.719, 4.072, 11.952], [5.318, 7.782, 7.842], [0.31, 5.913, 7.293], [3.46, 8.271, 6.168], [1.443, 5.888, 10.771], [8.858, 8.914, 8.993], [5.643, 9.071, 8.776], [2.901, 8.457, 10.817], [2.117, 8.838, 8.593], [7.311, 4.863, 5.504], [4.976, 3.59, 5.452], [1.847, 2.175, 7.796], [2.095, 8.552, 6.994], [9.576, 7.593, 9.597], [9.369, 9.054, 12.469], [7.422, 0.56, 10.018], [9.296, 1.217, 6.334], [9.18, 6.576, 13.453], [3.23, 3.181, 9.57], [4.357, 10.012, 9.093], [9.771, 6.56, 8.319], [8.707, 6.999, 10.827], [6.4, 3.652, 8.285], [5.002, 7.804, 6.242], [8.697, 2.614, 5.758], [0.409, 8.125, 10.377], [8.28, 0.032, 5.785], [9.878, 0.329, 10.55], [0.448, 2.202, 14.985], [1.834, 7.497, 12.788], [8.836, 0.059, 9.327], [6.33, 1.018, 11.146], [0.901, 0.141, 12.744], [6.719, 10.214, 6.189], [3.318, 1.574, 5.931], [5.481, 2.404, 7.714], [3.067, 1.931, 12.149], [9.884, 0.071, 12.167], [8.514, 4.124, 6.316], [2.428, 0.612, 10.117], [6.064, 8.851, 5.564], [6.254, 3.828, 11.507], [4.598, 7.966, 12.659], [1.253, 4.799, 8.026], [3.214, 7.981, 13.494], [6.362, 2.459, 21.724], [2.552, 8.346, 19.972], [7.827, 2.457, 23.117], [9.979, 9.736, 17.887], [3.822, 6.014, 17.037], [1.109, 5.959, 21.727], [1.11, 9.464, 21.724], [1.112, 2.462, 21.734], [9.085, 9.472, 21.526], [3.874, 7.713, 23.483], [5.024, 3.832, 14.851], [10.389, 4.362, 19.828], [1.021, 10.027, 15.984], [6.68, 4.205, 23.546], [3.837, 9.474, 21.528], [4.226, 2.655, 16.383], [7.853, 3.764, 19.155], [3.872, 4.211, 23.494], [5.25, 7.708, 22.017], [7.832, 5.956, 23.116], [6.599, 6.047, 15.8], [1.435, 7.712, 23.536], [9.088, 2.46, 21.535], [5.244, 0.71, 22.016], [3.499, 3.462, 13.337], [5.376, 0.707, 19.812], [7.886, 1.379, 18.792], [10.494, 0.712, 22.019], [4.128, 3.626, 18.24], [7.367, 7.487, 17.162], [5.144, 9.776, 18.374], [6.685, 7.707, 23.542], [4.292, 5.561, 18.931], [7.59, 5.539, 19.822], [7.832, 9.461, 23.113], [6.053, 2.516, 18.858], [0.254, 0.94, 19.825], [3.425, 1.772, 14.692], [2.582, 5.959, 23.113], [6.359, 9.459, 21.727], [2.58, 2.461, 23.121], [9.119, 4.211, 23.49], [2.69, 9.771, 18.632], [1.428, 0.709, 23.545], [8.892, 8.145, 16.047], [6.266, 6.36, 18.596], [5.474, 8.322, 16.68], [9.911, 4.239, 11.95], [9.119, 0.709, 23.491], [0.533, 7.756, 19.902], [5.66, 4.332, 19.998], [0.4, 6.047, 18.778], [6.676, 0.71, 23.542], [2.422, 6.343, 19.206], [3.87, 0.712, 23.49], [1.431, 4.213, 23.548], [10.497, 7.712, 22.014], [9.468, 2.512, 19.373], [1.118, 0.514, 18.055], [10.496, 4.209, 22.022], [8.836, 6.493, 18.492], [9.086, 5.962, 21.53], [9.124, 7.713, 23.483], [3.839, 5.957, 21.53], [2.581, 9.464, 23.111], [3.837, 2.464, 21.535], [5.244, 4.206, 22.021], [7.144, 9.308, 18.167], [6.361, 5.955, 21.731], [1.934, 0.485, 14.32], [4.528, 7.945, 19.632], [2.279, 1.911, 17.101], [1.873, 4.299, 12.694], [7.062, 7.913, 12.641], [9.052, 1.888, 14.635], [4.99, 0.966, 17.33], [9.02, 1.138, 13.0], [3.069, 9.398, 14.22], [10.472, 8.675, 16.492], [8.334, 3.697, 14.643], [4.971, 1.5, 10.423], [8.708, 4.849, 13.089], [1.086, 3.116, 16.382], [6.735, 4.172, 15.437], [0.981, 7.267, 16.89], [0.826, 4.775, 17.125], [4.896, 6.836, 15.772], [2.196, 5.835, 16.119], [3.381, 6.804, 14.696], [8.292, 0.137, 17.488], [10.398, 2.272, 17.607], [2.488, 4.047, 15.508], [8.3, 0.783, 15.85]]}, "structure_after_r2SCAN": {"cell_angstrom": [10.5, 10.5, 29.0], "elements": "O O O O Si O Si O O O O O Si O O Si Si Si O Si Si O O O Si O Si O O Si O O O Si O O O O O Si Si O O Si O O O O O Si Si O O O O O O Si Si O Si O O O Si Si O O Si O O Si O Hf Hf O O O O O O O O O O O O Hf O O Hf Hf O O O Hf Hf O O Hf O Hf Hf O Hf Hf Hf Hf O O Hf O Hf O O O O O O O O O O Hf O O O O Hf Hf Hf Hf O O O O Hf O Hf O O Hf O O O O Ga O O O Ge O O Ga Ge Ga O O Ga Ga O Ga O O O", "tags": "010011110010000101000110111100010010000011101100100010111111000110101101212112222211122112221222111211121121112222121111211121222112122222212111111111111111111111111", "positions_angstrom": [[7.958, 3.794, 7.813], [6.121, 8.476, 10.206], [5.118, 6.359, 5.512], [9.864, 5.05, 6.262], [2.9, 9.697, 9.677], [0.914, 3.423, 10.133], [1.035, 4.546, 11.322], [6.688, 3.381, 16.723], [9.252, 0.925, 7.964], [0.346, 1.408, 5.831], [6.762, 2.332, 12.008], [6.62, 9.999, 7.826], [1.799, 3.466, 8.775], [5.679, 4.941, 7.601], [5.818, 0.955, 5.654], [1.682, 7.464, 11.119], [1.825, 1.175, 6.508], [5.935, 8.666, 11.813], [1.164, 7.209, 6.719], [4.845, 2.131, 6.204], [5.746, 4.946, 5.969], [6.505, 3.818, 9.876], [7.189, 4.9, 12.363], [1.703, 10.051, 6.514], [3.429, 1.909, 10.535], [5.929, 10.27, 12.074], [8.652, 7.772, 12.338], [4.812, 4.161, 11.83], [5.318, 7.782, 7.842], [0.31, 5.913, 7.293], [3.46, 8.271, 6.168], [1.688, 5.922, 10.644], [8.858, 8.914, 8.993], [5.643, 9.071, 8.776], [2.864, 8.579, 10.847], [2.117, 8.838, 8.593], [7.311, 4.863, 5.504], [4.976, 3.59, 5.452], [1.847, 2.175, 7.796], [2.095, 8.552, 6.994], [9.55, 7.586, 9.588], [9.29, 9.248, 12.376], [7.455, 0.571, 10.04], [9.296, 1.217, 6.334], [9.278, 6.76, 13.409], [3.251, 3.222, 9.559], [4.357, 10.012, 9.093], [9.771, 6.56, 8.319], [8.651, 7.072, 10.833], [6.4, 3.652, 8.285], [5.002, 7.804, 6.242], [8.697, 2.614, 5.758], [0.39, 8.066, 10.392], [8.28, 0.032, 5.785], [9.967, 0.366, 10.428], [0.822, 2.412, 14.714], [1.891, 7.482, 12.753], [8.844, 0.059, 9.299], [6.34, 1.038, 11.133], [0.98, 0.093, 12.608], [6.719, 10.214, 6.189], [3.318, 1.574, 5.931], [5.481, 2.404, 7.714], [3.084, 1.958, 12.161], [9.97, 0.186, 12.043], [8.514, 4.124, 6.316], [2.438, 0.676, 10.082], [6.064, 8.851, 5.564], [6.361, 3.85, 11.491], [4.665, 7.863, 12.43], [1.253, 4.799, 8.026], [3.318, 8.07, 13.277], [6.843, 2.7, 21.425], [2.995, 8.58, 19.679], [8.308, 2.698, 22.818], [10.401, 9.969, 17.645], [4.217, 6.201, 16.787], [1.59, 6.2, 21.429], [1.591, 9.705, 21.425], [1.593, 2.704, 21.435], [9.566, 9.714, 21.228], [4.354, 7.954, 23.184], [5.301, 4.067, 14.664], [10.851, 4.591, 19.541], [1.448, 10.288, 15.73], [7.16, 4.446, 23.247], [4.317, 9.715, 21.229], [4.598, 2.862, 16.204], [8.302, 4.004, 18.876], [4.353, 4.452, 23.195], [5.73, 7.949, 21.719], [8.313, 6.197, 22.817], [6.928, 6.283, 15.518], [1.916, 7.953, 23.237], [9.569, 2.701, 21.236], [5.724, 0.951, 21.717], [3.665, 3.616, 13.274], [5.827, 0.918, 19.549], [8.316, 1.599, 18.562], [10.974, 0.953, 21.72], [4.518, 3.851, 18.042], [7.76, 7.704, 16.837], [5.554, 9.985, 18.086], [7.166, 7.948, 23.243], [4.718, 5.78, 18.66], [8.028, 5.787, 19.503], [8.313, 9.702, 22.814], [6.497, 2.735, 18.611], [0.706, 1.184, 19.541], [3.756, 1.94, 14.574], [3.063, 6.2, 22.814], [6.84, 9.7, 21.429], [3.061, 2.702, 22.823], [9.6, 4.452, 23.191], [3.131, 9.991, 18.34], [1.909, 0.95, 23.246], [9.303, 8.404, 15.783], [6.685, 6.583, 18.3], [5.831, 8.55, 16.406], [10.029, 4.551, 11.776], [9.6, 0.95, 23.192], [0.966, 8.008, 19.63], [6.12, 4.573, 19.716], [0.818, 6.299, 18.496], [7.157, 0.951, 23.243], [2.854, 6.598, 18.933], [4.351, 0.953, 23.191], [1.912, 4.454, 23.249], [10.978, 7.953, 21.716], [9.91, 2.752, 19.079], [1.56, 0.737, 17.766], [10.977, 4.45, 21.723], [9.257, 6.732, 18.192], [9.567, 6.203, 21.232], [9.605, 7.954, 23.185], [4.32, 6.198, 21.231], [3.062, 9.705, 22.813], [4.318, 2.705, 21.237], [5.725, 4.447, 21.722], [7.542, 9.501, 17.885], [6.841, 6.196, 21.432], [2.27, 0.714, 13.88], [4.976, 8.191, 19.362], [2.657, 2.229, 16.947], [1.993, 4.35, 12.607], [7.09, 7.994, 12.69], [9.403, 2.103, 14.447], [5.414, 1.196, 17.095], [9.258, 1.408, 12.799], [3.298, 9.56, 13.838], [10.882, 8.943, 16.223], [8.684, 3.894, 14.526], [4.982, 1.533, 10.414], [8.875, 5.038, 12.984], [1.444, 3.334, 16.122], [7.031, 4.396, 15.18], [1.368, 7.522, 16.67], [1.178, 5.01, 16.864], [5.226, 7.072, 15.501], [2.55, 6.058, 15.897], [3.601, 7.03, 14.563], [8.711, 0.335, 17.274], [10.757, 2.478, 17.301], [2.829, 4.268, 15.272], [8.696, 0.956, 15.632]]}, "run_times": ["melt and quench of 2 cells with the learned potential PET-MAD, 64 runs (165 atoms): 2,608 to 5,691 s each on 4 vCPUs (AMD EPYC, Intel Xeon).", "r²SCAN relaxation, 128 runs (165 atoms): 103 to 816 s each on 16 vCPUs (AMD EPYC, Intel Xeon).", "HSE06 single point, 4 runs (165 atoms): 396 to 759 s each on 16 vCPUs (AMD EPYC)."]}